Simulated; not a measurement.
{"formula": "CrMnRu2", "space_group": "Amm2", "property": "plasma frequency and Fermi velocity", "method": {"name": "r²SCAN", "program": "The DFT code and BoltzTraP2 26.3.1", "known_error": "In our tests on 28 metals, its plasma frequencies missed the measured ones by 13% in the median and were mostly too high, most of all in the magnets Fe and FeSn, at 1.7 and 2.6 times the measured."}, "notes": ["BoltzTraP2 interpolated the bands from 1418 irreducible k-points. The sums over the Fermi surface are at 300 K, without spin–orbit coupling. The plasma frequency is Drude's, unscreened. All electrons are taken to have one mean free path λ, which isn't calculated. Correlations that make electrons heavier are left out.", "These are the figures of the magnetic order that is given, and can change much with that order.", "The remaining notes are on the crystal's structure and ground state.", "r²SCAN puts the magnetic metals Cr, Fe and Co too low in energy beside many of their compounds, so one that has been made can seem unstable, most of all where that element is among its competing phases.", "r²SCAN can give a metal moments that are too large, or that the real one lacks, and can choose the wrong order."], "caution": "The crystal's structure or ground state is in some doubt; see the notes after the results.", "structure": {"cell": {"a": 4.063, "b": 2.662, "c": 9.849}, "sites": [["Cr", "2a", 0, 0, 0], ["Mn", "2b", 0.5, 0, 0.131], ["Ru", "2a", 0, 0, 0.7468], ["Ru", "2b", 0.5, 0, 0.3832]], "relaxed_in": "r²SCAN", "starting_structure": "a calculated one from the Alexandria database"}, "values": {"plasma_frequency_eV": 3.47, "rms_fermi_velocity_1e5_m_per_s": 3.02, "resistivity_times_mean_free_path_1e-16_ohm_m2": 13.3, "lowest_plasma_frequency_eV": 2.11, "highest_plasma_frequency_eV": 4.0, "resistivity_times_mean_free_path_along_best_axis_1e-16_ohm_m2": 9.94, "resistivity_times_mean_free_path_along_worst_axis_1e-16_ohm_m2": 30.7}, "ground_state": {"method": "r²SCAN", "program": "dft", "energy_above_hull_meV_per_atom": 141, "magnetic_order": "antiferromagnetic"}, "notes_on_the_results": {"notes": ["The plasma frequency is 4.00 eV along b, 3.96 along a and 2.11 along c, with a root mean square of 3.47. On their own k-mesh, these sums have 0.67 states per eV and atom at the Fermi level.", "The resistivity times λ is 9.94 × 10⁻¹⁶ Ω m² along a, 10.9 along b and 30.7 along c, with a harmonic mean of 13.3.", "The remaining notes are on the crystal's structure and ground state.", "Another structure of this formula, one built by analogy with a form of VMnRu₂, in space group Fm-3m, lies 31 meV per atom below the crystal.", "In its magnetic order, a distortion strains the crystal by up to 0.3% and shifts atoms by up to 0.07 Å, which is averaged out in the structure that is given."]}, "run_times": {"this_property": ["r²SCAN single point with band energies, 7 runs (8 atoms, 780 k-points, spin-polarised): from 32 s (bands at 531 k-points) to 77 s (bands at 320 k-points) on 16 vCPUs, summing to 6.7 min.", "BoltzTraP2, band interpolation and Boltzmann transport, 3 runs (8 atoms, 14 bands): from 7 s (193 irreducible k-points) to 14 s (1,418 irreducible k-points) on 4 vCPUs (Intel Xeon), summing to 28 s.", "Together these used 1.8 vCPU-hours."]}}